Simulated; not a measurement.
{"series": "the step Si–Si + H₂ → Si–H + H–Si, at the O vacancy of amorphous SiO₂ in a stack of SiO₂ on relaxed Si₀.₂₅Ge₀.₇₅(001), by its depth at interface 1, relaxed Si₀.₂₅Ge₀.₇₅(001) under SiO₂", "what_changes": "its depth, and with it the local bonds and strain, which differ from site to site", "about": "These values are gathered from the members' own records, and the series may have further members that aren't given here. A pair of members is compared in the methods that have both. The methods disagree on it if two put it in opposite orders, each by more than any stated margin, and it's otherwise too close to tell if one is within that margin. Signs are counted likewise. A percentage is null where the mean size is within the margin. Agreement between methods doesn't show that they're right.", "quantities": [{"quantity": "the barrier from the start, in eV", "methods_and_checks": ["Plane-wave PAW DFT, with waves that fade out about a cutoff of 510 eV and end at 561, the one k-point (¼, ¼, ¼) and 0.01 eV of Gaussian smearing. A learned potential proposed each route, and r²SCAN and HSE06 each relaxed its ends and its elastic band, unless a member's note says otherwise. The other hybrids are single points on HSE06's path, and the other functionals on r²SCAN's. Each member has its own lowest route, so the partner atoms can differ, as well as what the series changes. A route has a start and an end. Each is this route's own local minimum, with the reactants or the products side by side, and their lowest form can lie well under it. A site alone was relaxed once from the clean stack's structure, with no search for lower forms. Against 10 measured activation energies of H₂'s reaction with dangling bonds and of the H's loss, with zero-point terms, HSE06 was 0.35 eV off on average (16% of their size). That missed our marks, but beat predicting no change between like cases. The others' mean misses were: HISS 0.36 eV (17%), r²SCAN 0.39 eV (18%). At the Si and Ge of a channel, its barriers counted from H₂ in the gas were on average 0.33 eV too low (21%), and its energies to free an H atom 0.48 eV too high (18%). Some of the measured barriers count from H₂ dissolved in the oxide, which could move that first error by 0.1 eV (6%) either way. Those are all in Si, SiGe, SiC or SiO₂, and no other material's, passivant's or step's energy was checked. On SiO₂ on relaxed Si₀.₂₅Ge₀.₇₅(001): The alloy's order has two planes of pure Ge and two of half Ge in turn, which a trend with depth will follow."], "members": [{"member": "at a depth of -0.1 Å (O154, which was bonded to four O)", "note": "In HSE06 and r²SCAN an atom over 5 Å away moves by over 0.4 Å between the ends, so the energies may include a change in the stack itself. In r²SCAN another route's start, with the reactants placed otherwise, lies 0.15 eV under this one's, so the barrier from there is that much higher.", "HSE06": 2.18, "HISS": 2.31, "r²SCAN": 2.17, "r²SCAN+rVV10": 2.18, "RPBE": 2.13}, {"member": "at a depth of -0.1 Å (O143, which was bonded to three O and one Ge)", "note": "In r²SCAN another route's start, with the reactants placed otherwise, lies 0.61 eV under this one's, so the barrier from there is that much higher.", "HSE06": 1.6, "HISS": 1.71, "r²SCAN": 1.5, "r²SCAN+rVV10": 1.5, "RPBE": 1.53}, {"member": "at a depth of 1.4 Å (O179, which was bonded to four O)", "note": "In r²SCAN another route's start, with the reactants placed otherwise, lies 0.06 eV under this one's, so the barrier from there is that much higher. In r²SCAN another route's end, with the products placed otherwise, lies 0.16 eV under this one's, so the barrier from there is that much higher.", "HSE06": 2.61, "HISS": 2.8, "r²SCAN": 2.55, "r²SCAN+rVV10": 2.54, "RPBE": 2.54}, {"member": "at a depth of 5.4 Å (O153, which was bonded to four O)", "note": "In r²SCAN an atom over 5 Å away moves by over 0.4 Å between the ends, so the energies may include a change in the stack itself.", "HSE06": 2.18, "HISS": 2.34, "r²SCAN": 2.14, "r²SCAN+rVV10": 2.14, "RPBE": 2.11}], "agreement": {"margin": 0.05, "all methods": {"on_each_member's_sign": {"agree": 4, "disagree": 0}, "on_each_pair's_order": {"agree": 5, "disagree": 0, "too_close_to_tell": 1}}, "HISS against HSE06": {"on_each_member's_sign": {"agree": 4, "disagree": 0}, "on_each_pair's_order": {"agree": 5, "disagree": 0, "too_close_to_tell": 1}, "mean_difference": 0.147, "mean_absolute_difference_as_percent_of_the_mean_size": 6.9, "mean_absolute_difference_in_changes_between_members_as_percent_of_their_mean_size": 8.9}, "r²SCAN against HSE06": {"on_each_member's_sign": {"agree": 4, "disagree": 0}, "on_each_pair's_order": {"agree": 5, "disagree": 0, "too_close_to_tell": 1}, "mean_difference": -0.0525, "mean_absolute_difference_as_percent_of_the_mean_size": 2.5, "mean_absolute_difference_in_changes_between_members_as_percent_of_their_mean_size": 9.6}, "r²SCAN+rVV10 against HSE06": {"on_each_member's_sign": {"agree": 4, "disagree": 0}, "on_each_pair's_order": {"agree": 5, "disagree": 0, "too_close_to_tell": 1}, "mean_difference": -0.0525, "mean_absolute_difference_as_percent_of_the_mean_size": 2.5, "mean_absolute_difference_in_changes_between_members_as_percent_of_their_mean_size": 10.9}, "RPBE against HSE06": {"on_each_member's_sign": {"agree": 4, "disagree": 0}, "on_each_pair's_order": {"agree": 5, "disagree": 0, "too_close_to_tell": 1}, "mean_difference": -0.065, "mean_absolute_difference_as_percent_of_the_mean_size": 3.0, "mean_absolute_difference_in_changes_between_members_as_percent_of_their_mean_size": 2.0}}}, {"quantity": "the reverse barrier, in eV", "methods_and_checks": ["Plane-wave PAW DFT, with waves that fade out about a cutoff of 510 eV and end at 561, the one k-point (¼, ¼, ¼) and 0.01 eV of Gaussian smearing. A learned potential proposed each route, and r²SCAN and HSE06 each relaxed its ends and its elastic band, unless a member's note says otherwise. The other hybrids are single points on HSE06's path, and the other functionals on r²SCAN's. Each member has its own lowest route, so the partner atoms can differ, as well as what the series changes. A route has a start and an end. Each is this route's own local minimum, with the reactants or the products side by side, and their lowest form can lie well under it. A site alone was relaxed once from the clean stack's structure, with no search for lower forms. Against 10 measured activation energies of H₂'s reaction with dangling bonds and of the H's loss, with zero-point terms, HSE06 was 0.35 eV off on average (16% of their size). That missed our marks, but beat predicting no change between like cases. The others' mean misses were: HISS 0.36 eV (17%), r²SCAN 0.39 eV (18%). At the Si and Ge of a channel, its barriers counted from H₂ in the gas were on average 0.33 eV too low (21%), and its energies to free an H atom 0.48 eV too high (18%). Some of the measured barriers count from H₂ dissolved in the oxide, which could move that first error by 0.1 eV (6%) either way. Those are all in Si, SiGe, SiC or SiO₂, and no other material's, passivant's or step's energy was checked. On SiO₂ on relaxed Si₀.₂₅Ge₀.₇₅(001): The alloy's order has two planes of pure Ge and two of half Ge in turn, which a trend with depth will follow."], "members": [{"member": "at a depth of -0.1 Å (O154, which was bonded to four O)", "note": "In HSE06 and r²SCAN an atom over 5 Å away moves by over 0.4 Å between the ends, so the energies may include a change in the stack itself. In r²SCAN another route's start, with the reactants placed otherwise, lies 0.15 eV under this one's, so the barrier from there is that much higher.", "HSE06": 2.09, "HISS": 2.35, "r²SCAN": 1.99, "r²SCAN+rVV10": 1.97, "RPBE": 1.8}, {"member": "at a depth of -0.1 Å (O143, which was bonded to three O and one Ge)", "note": "In r²SCAN another route's start, with the reactants placed otherwise, lies 0.61 eV under this one's, so the barrier from there is that much higher.", "HSE06": 1.75, "HISS": 1.98, "r²SCAN": 1.68, "r²SCAN+rVV10": 1.66, "RPBE": 1.55}, {"member": "at a depth of 1.4 Å (O179, which was bonded to four O)", "note": "In r²SCAN another route's start, with the reactants placed otherwise, lies 0.06 eV under this one's, so the barrier from there is that much higher. In r²SCAN another route's end, with the products placed otherwise, lies 0.16 eV under this one's, so the barrier from there is that much higher.", "HSE06": 1.83, "HISS": 1.98, "r²SCAN": 1.8, "r²SCAN+rVV10": 1.81, "RPBE": 1.74}, {"member": "at a depth of 5.4 Å (O153, which was bonded to four O)", "note": "In r²SCAN an atom over 5 Å away moves by over 0.4 Å between the ends, so the energies may include a change in the stack itself.", "HSE06": 3.28, "HISS": 3.58, "r²SCAN": 3.2, "r²SCAN+rVV10": 3.18, "RPBE": 2.99}], "agreement": {"margin": 0.05, "all methods": {"on_each_member's_sign": {"agree": 4, "disagree": 0}, "on_each_pair's_order": {"agree": 5, "disagree": 0, "too_close_to_tell": 1}}, "HISS against HSE06": {"on_each_member's_sign": {"agree": 4, "disagree": 0}, "on_each_pair's_order": {"agree": 5, "disagree": 0, "too_close_to_tell": 1}, "mean_difference": 0.235, "mean_absolute_difference_as_percent_of_the_mean_size": 10.5, "mean_absolute_difference_in_changes_between_members_as_percent_of_their_mean_size": 9.9}, "r²SCAN against HSE06": {"on_each_member's_sign": {"agree": 4, "disagree": 0}, "on_each_pair's_order": {"agree": 6, "disagree": 0}, "mean_difference": -0.07, "mean_absolute_difference_as_percent_of_the_mean_size": 3.1, "mean_absolute_difference_in_changes_between_members_as_percent_of_their_mean_size": 4.5}, "r²SCAN+rVV10 against HSE06": {"on_each_member's_sign": {"agree": 4, "disagree": 0}, "on_each_pair's_order": {"agree": 6, "disagree": 0}, "mean_difference": -0.0825, "mean_absolute_difference_as_percent_of_the_mean_size": 3.7, "mean_absolute_difference_in_changes_between_members_as_percent_of_their_mean_size": 6.4}, "RPBE against HSE06": {"on_each_member's_sign": {"agree": 4, "disagree": 0}, "on_each_pair's_order": {"agree": 6, "disagree": 0}, "mean_difference": -0.217, "mean_absolute_difference_as_percent_of_the_mean_size": 9.7, "mean_absolute_difference_in_changes_between_members_as_percent_of_their_mean_size": 14.2}}}, {"quantity": "the reaction energy, in eV", "methods_and_checks": ["Plane-wave PAW DFT, with waves that fade out about a cutoff of 510 eV and end at 561, the one k-point (¼, ¼, ¼) and 0.01 eV of Gaussian smearing. A learned potential proposed each route, and r²SCAN and HSE06 each relaxed its ends and its elastic band, unless a member's note says otherwise. The other hybrids are single points on HSE06's path, and the other functionals on r²SCAN's. Each member has its own lowest route, so the partner atoms can differ, as well as what the series changes. A route has a start and an end. Each is this route's own local minimum, with the reactants or the products side by side, and their lowest form can lie well under it. A site alone was relaxed once from the clean stack's structure, with no search for lower forms. Against 10 measured activation energies of H₂'s reaction with dangling bonds and of the H's loss, with zero-point terms, HSE06 was 0.35 eV off on average (16% of their size). That missed our marks, but beat predicting no change between like cases. The others' mean misses were: HISS 0.36 eV (17%), r²SCAN 0.39 eV (18%). At the Si and Ge of a channel, its barriers counted from H₂ in the gas were on average 0.33 eV too low (21%), and its energies to free an H atom 0.48 eV too high (18%). Some of the measured barriers count from H₂ dissolved in the oxide, which could move that first error by 0.1 eV (6%) either way. Those are all in Si, SiGe, SiC or SiO₂, and no other material's, passivant's or step's energy was checked. On SiO₂ on relaxed Si₀.₂₅Ge₀.₇₅(001): The alloy's order has two planes of pure Ge and two of half Ge in turn, which a trend with depth will follow."], "members": [{"member": "at a depth of -0.1 Å (O154, which was bonded to four O)", "note": "In HSE06 and r²SCAN an atom over 5 Å away moves by over 0.4 Å between the ends, so the energies may include a change in the stack itself. In r²SCAN another route's start, with the reactants placed otherwise, lies 0.15 eV under this one's, so the barrier from there is that much higher.", "HSE06": 0.09, "HISS": -0.04, "r²SCAN": 0.17, "r²SCAN+rVV10": 0.21, "RPBE": 0.32}, {"member": "at a depth of -0.1 Å (O143, which was bonded to three O and one Ge)", "note": "In r²SCAN another route's start, with the reactants placed otherwise, lies 0.61 eV under this one's, so the barrier from there is that much higher.", "HSE06": -0.14, "HISS": -0.27, "r²SCAN": -0.18, "r²SCAN+rVV10": -0.16, "RPBE": -0.02}, {"member": "at a depth of 1.4 Å (O179, which was bonded to four O)", "note": "In r²SCAN another route's start, with the reactants placed otherwise, lies 0.06 eV under this one's, so the barrier from there is that much higher. In r²SCAN another route's end, with the products placed otherwise, lies 0.16 eV under this one's, so the barrier from there is that much higher.", "HSE06": 0.78, "HISS": 0.82, "r²SCAN": 0.75, "r²SCAN+rVV10": 0.73, "RPBE": 0.8}, {"member": "at a depth of 5.4 Å (O153, which was bonded to four O)", "note": "In r²SCAN an atom over 5 Å away moves by over 0.4 Å between the ends, so the energies may include a change in the stack itself.", "HSE06": -1.1, "HISS": -1.23, "r²SCAN": -1.06, "r²SCAN+rVV10": -1.04, "RPBE": -0.88}], "agreement": {"margin": 0.05, "all methods": {"on_each_member's_sign": {"agree": 2, "disagree": 0, "too_close_to_tell": 2}, "on_each_pair's_order": {"agree": 6, "disagree": 0}}, "HISS against HSE06": {"on_each_member's_sign": {"agree": 3, "disagree": 0, "too_close_to_tell": 1}, "on_each_pair's_order": {"agree": 6, "disagree": 0}, "mean_difference": -0.0875, "mean_absolute_difference_as_percent_of_the_mean_size": 20.4, "mean_absolute_difference_in_changes_between_members_as_percent_of_their_mean_size": 8.7}, "r²SCAN against HSE06": {"on_each_member's_sign": {"agree": 4, "disagree": 0}, "on_each_pair's_order": {"agree": 6, "disagree": 0}, "mean_difference": 0.0125, "mean_absolute_difference_as_percent_of_the_mean_size": 9.0, "mean_absolute_difference_in_changes_between_members_as_percent_of_their_mean_size": 7.3}, "r²SCAN+rVV10 against HSE06": {"on_each_member's_sign": {"agree": 4, "disagree": 0}, "on_each_pair's_order": {"agree": 6, "disagree": 0}, "mean_difference": 0.0275, "mean_absolute_difference_as_percent_of_the_mean_size": 11.8, "mean_absolute_difference_in_changes_between_members_as_percent_of_their_mean_size": 10.1}, "RPBE against HSE06": {"on_each_member's_sign": {"agree": 3, "disagree": 0, "too_close_to_tell": 1}, "on_each_pair's_order": {"agree": 6, "disagree": 0}, "mean_difference": 0.148, "mean_absolute_difference_as_percent_of_the_mean_size": 28.0, "mean_absolute_difference_in_changes_between_members_as_percent_of_their_mean_size": 12.4}}}, {"quantity": "the top's height over the separated reactants, with the site neutral, any molecule in the gas and any carrier at the band edge of Si₀.₂₅Ge₀.₇₅, in eV", "methods_and_checks": ["Plane-wave PAW DFT, with waves that fade out about a cutoff of 510 eV and end at 561, the one k-point (¼, ¼, ¼) and 0.01 eV of Gaussian smearing. A learned potential proposed each route, and r²SCAN and HSE06 each relaxed its ends and its elastic band, unless a member's note says otherwise. The other hybrids are single points on HSE06's path, and the other functionals on r²SCAN's. Each member has its own lowest route, so the partner atoms can differ, as well as what the series changes. A route has a start and an end. Each is this route's own local minimum, with the reactants or the products side by side, and their lowest form can lie well under it. A site alone was relaxed once from the clean stack's structure, with no search for lower forms. Against 10 measured activation energies of H₂'s reaction with dangling bonds and of the H's loss, with zero-point terms, HSE06 was 0.35 eV off on average (16% of their size). That missed our marks, but beat predicting no change between like cases. The others' mean misses were: HISS 0.36 eV (17%), r²SCAN 0.39 eV (18%). At the Si and Ge of a channel, its barriers counted from H₂ in the gas were on average 0.33 eV too low (21%), and its energies to free an H atom 0.48 eV too high (18%). Some of the measured barriers count from H₂ dissolved in the oxide, which could move that first error by 0.1 eV (6%) either way. Those are all in Si, SiGe, SiC or SiO₂, and no other material's, passivant's or step's energy was checked. On SiO₂ on relaxed Si₀.₂₅Ge₀.₇₅(001): The alloy's order has two planes of pure Ge and two of half Ge in turn, which a trend with depth will follow."], "members": [{"member": "at a depth of -0.1 Å (O154, which was bonded to four O)", "note": "In HSE06 and r²SCAN an atom over 5 Å away moves by over 0.4 Å between the ends, so the energies may include a change in the stack itself. In r²SCAN another route's start, with the reactants placed otherwise, lies 0.15 eV under this one's, so the barrier from there is that much higher.", "HSE06": 2.39, "HISS": 2.47, "r²SCAN": 2.31, "r²SCAN+rVV10": 2.22, "RPBE": 2.62}, {"member": "at a depth of -0.1 Å (O143, which was bonded to three O and one Ge)", "note": "In r²SCAN another route's start, with the reactants placed otherwise, lies 0.61 eV under this one's, so the barrier from there is that much higher.", "HSE06": 2.31, "HISS": 2.42, "r²SCAN": 2.21, "r²SCAN+rVV10": 2.12, "RPBE": 2.49}, {"member": "at a depth of 1.4 Å (O179, which was bonded to four O)", "note": "In r²SCAN another route's start, with the reactants placed otherwise, lies 0.06 eV under this one's, so the barrier from there is that much higher. In r²SCAN another route's end, with the products placed otherwise, lies 0.16 eV under this one's, so the barrier from there is that much higher.", "HSE06": 2.71, "HISS": 2.88, "r²SCAN": 2.58, "r²SCAN+rVV10": 2.48, "RPBE": 2.8}, {"member": "at a depth of 5.4 Å (O153, which was bonded to four O)", "note": "In r²SCAN an atom over 5 Å away moves by over 0.4 Å between the ends, so the energies may include a change in the stack itself.", "HSE06": 2.41, "HISS": 2.51, "r²SCAN": 2.3, "r²SCAN+rVV10": 2.21, "RPBE": 2.6}], "agreement": {"margin": 0.05, "all methods": {"on_each_member's_sign": {"agree": 4, "disagree": 0}, "on_each_pair's_order": {"agree": 4, "disagree": 0, "too_close_to_tell": 2}}, "HISS against HSE06": {"on_each_member's_sign": {"agree": 4, "disagree": 0}, "on_each_pair's_order": {"agree": 4, "disagree": 0, "too_close_to_tell": 2}, "mean_difference": 0.115, "mean_absolute_difference_as_percent_of_the_mean_size": 4.7, "mean_absolute_difference_in_changes_between_members_as_percent_of_their_mean_size": 23.0}, "r²SCAN against HSE06": {"on_each_member's_sign": {"agree": 4, "disagree": 0}, "on_each_pair's_order": {"agree": 5, "disagree": 0, "too_close_to_tell": 1}, "mean_difference": -0.105, "mean_absolute_difference_as_percent_of_the_mean_size": 4.3, "mean_absolute_difference_in_changes_between_members_as_percent_of_their_mean_size": 13.1}, "r²SCAN+rVV10 against HSE06": {"on_each_member's_sign": {"agree": 4, "disagree": 0}, "on_each_pair's_order": {"agree": 5, "disagree": 0, "too_close_to_tell": 1}, "mean_difference": -0.198, "mean_absolute_difference_as_percent_of_the_mean_size": 8.0, "mean_absolute_difference_in_changes_between_members_as_percent_of_their_mean_size": 15.6}, "RPBE against HSE06": {"on_each_member's_sign": {"agree": 4, "disagree": 0}, "on_each_pair's_order": {"agree": 5, "disagree": 0, "too_close_to_tell": 1}, "mean_difference": 0.172, "mean_absolute_difference_as_percent_of_the_mean_size": 7.0, "mean_absolute_difference_in_changes_between_members_as_percent_of_their_mean_size": 35.2}}}]}